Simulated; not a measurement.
{"formula": "Sr2CaS3", "space_group": "Immm", "property": "electronic permittivity and Born charges", "method": {"name": "HSE06 perturbation theory, with the ions held, on the structure from r²SCAN+rVV10", "program": "dft", "known_error": "In our tests of HSE06 on 19 crystals without moments, the electronic permittivity was typically 2% from the measured one, and at worst 35% too low."}, "notes": ["The indices and the reflectance, at normal incidence, hold well below the gap and above the vibrations, and the polarisability is by Clausius and Mossotti's relation. A single permittivity is a mean over directions, and the single index and the reflectance follow from the mean electronic permittivity. The principal indices are listed lowest first, and the birefringence is their spread.", "Tensors have x along a and y in the plane of a and b, and a Born tensor is that of the atom at its site's listed position, with a row for each direction of the field. An element's sites are numbered in the structure's order.", "The structure's stability wasn't tested in HSE06.", "The remaining notes are on the crystal's structure and ground state.", "The gap in r²SCAN+rVV10 is typically 20 to 30% too narrow, by our tests."], "caution": "Some of these results are doubtful; see the notes after them.", "structure": {"cell": {"a": 4.169, "b": 5.921, "c": 12.529}, "sites": [["Sr", "4i", 0, 0, 0.3328], ["Ca", "2a", 0, 0, 0], ["S", "2d", 0.5, 0, 0.5], ["S", "4j", 0.5, 0, 0.1589]], "relaxed_in": "r²SCAN+rVV10", "starting_structure": "a calculated one from the Alexandria database"}, "values": {"electronic_permittivity": 4.3, "refractive_index": 2.07, "principal_refractive_indices": [2.073, 2.074, 2.074], "birefringence": 0.001, "reflectance_below_the_gap": 0.122, "electronic_polarisability_Å3_per_formula_unit": 19.3, "electronic_permittivity_tensor": [[4.3, 0, 0], [0, 4.3, 0], [0, 0, 4.3]], "born_charges_e": [{"site": "Sr", "mean": 2.36, "tensor": [[2.33, 0, 0], [0, 2.36, 0], [0, 0, 2.4]]}, {"site": "Ca", "mean": 2.32, "tensor": [[2.39, 0, 0], [0, 2.31, 0], [0, 0, 2.25]]}, {"site": "S1", "mean": -2.34, "tensor": [[-2.32, 0, 0], [0, -2.35, 0], [0, 0, -2.35]]}, {"site": "S2", "mean": -2.35, "tensor": [[-2.36, 0, 0], [0, -2.34, 0], [0, 0, -2.34]]}]}, "ground_state": {"method": "r²SCAN+rVV10", "program": "dft", "energy_above_hull_meV_per_atom": 17, "magnetic_order": "none"}, "notes_on_the_results": {"notes": ["Those differ slightly, which adds to the error of any difference between the runs, and can by itself fail a check.", "The field's first k-mesh was too coarse, so HSE06's response is from a finer one.", "The remaining notes are on the crystal's structure and ground state.", "Another structure of this formula, one from OQMD in space group P-3m1, lies 5 meV per atom below the crystal."]}, "run_times": {"this_property": ["HSE06 single point (6 atoms, 16 k-points): 13 s on 16 vCPUs (Intel Xeon).", "HSE06 DFPT permittivity and Born charges with their ground state (6 atoms, 16 k-points): 90 s on 16 vCPUs (AMD EPYC).", "HSE06 DFPT permittivity and Born charges with their ground state (6 atoms, 72 k-points, further k-points of its own for the field's response): 56 s on 16 vCPUs (Intel Xeon).", "Together these used 42 vCPU-minutes."]}}